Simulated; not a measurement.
{"formula": "La2GaN3", "space_group": "C2/c", "property": "infrared spectrum", "method": {"name": "r²SCAN, from the harmonic vibrations at Γ and the Born charges", "program": "dft", "known_error": "In our tests of r²SCAN on 200 measured infrared and Raman lines of 41 crystals, half of the frequencies were within 1.6% and nine in ten within 7%, soft ones worst, but no intensity was compared with a measurement."}, "notes": ["By symmetry, the optical modes are 17Ag + 19Bg, seen in Raman spectra alone; and 16Au + 17Bu, seen in infrared spectra alone.", "Only a few kinds of bond are examined in naming a mode's motion, so it may also stretch others.", "The lines are at their harmonic, transverse frequencies. Stability away from Γ wasn't calculated. Intensities are areas, averaged over directions and for a mole of the formula as it's written. A relative one has the largest as 100, and is null where symmetry forbids the line. Brackets give the direction of the field that is absorbed. Only the main shares of the kinetic energy are given.", "The remaining notes are on the crystal's structure and ground state.", "The gap in r²SCAN is typically 20 to 30% too narrow, by our tests."], "values": {"infrared_active_lines": 33, "strongest_line_cm-1": 321, "its_intensity_km_per_mol": 1486, "total_intensity_km_per_mol": 9227, "highest_polar_longitudinal_frequency_cm-1": 801, "lines": [{"frequency_cm-1": 62, "symmetry": "Bg", "relative_intensity": null, "raman_active": true, "kinetic_energy": "La 77%"}, {"frequency_cm-1": 74, "symmetry": "Bu (⊥ b)", "relative_intensity": 0, "raman_active": false, "kinetic_energy": "La 90%"}, {"frequency_cm-1": 80, "symmetry": "Au (∥ b)", "relative_intensity": 0, "raman_active": false, "kinetic_energy": "La 95%"}, {"frequency_cm-1": 88, "symmetry": "Ag", "relative_intensity": null, "raman_active": true, "kinetic_energy": "La 88%"}, {"frequency_cm-1": 93, "symmetry": "Ag", "relative_intensity": null, "raman_active": true, "kinetic_energy": "La 89%"}, {"frequency_cm-1": 102, "symmetry": "Bu (⊥ b)", "relative_intensity": 8, "raman_active": false, "kinetic_energy": "La 78%"}, {"frequency_cm-1": 103, "symmetry": "Au (∥ b)", "relative_intensity": 0, "raman_active": false, "kinetic_energy": "La 98%"}, {"frequency_cm-1": 105, "symmetry": "Ag", "relative_intensity": null, "raman_active": true, "kinetic_energy": "La 83%"}, {"frequency_cm-1": 106, "symmetry": "Bg", "relative_intensity": null, "raman_active": true, "kinetic_energy": "La 89%"}, {"frequency_cm-1": 110, "symmetry": "Bg", "relative_intensity": null, "raman_active": true, "kinetic_energy": "La 95%"}, {"frequency_cm-1": 114, "symmetry": "Bu (⊥ b)", "relative_intensity": 2, "raman_active": false, "kinetic_energy": "La 89%"}, {"frequency_cm-1": 123, "symmetry": "Bg", "relative_intensity": null, "raman_active": true, "kinetic_energy": "La 92%"}, {"frequency_cm-1": 124, "symmetry": "Au (∥ b)", "relative_intensity": 9, "raman_active": false, "kinetic_energy": "La 81%"}, {"frequency_cm-1": 129, "symmetry": "Ag", "relative_intensity": null, "raman_active": true, "kinetic_energy": "La 84%"}, {"frequency_cm-1": 133, "symmetry": "Bu (⊥ b)", "relative_intensity": 39, "raman_active": false, "kinetic_energy": "Ga 45%, La 30%, N 24%"}, {"frequency_cm-1": 137, "symmetry": "Bg", "relative_intensity": null, "raman_active": true, "kinetic_energy": "La 47%, Ga 39%"}, {"frequency_cm-1": 141, "symmetry": "Au (∥ b)", "relative_intensity": 1, "raman_active": false, "kinetic_energy": "La 90%"}, {"frequency_cm-1": 147, "symmetry": "Bg", "relative_intensity": null, "raman_active": true, "kinetic_energy": "La 69%, Ga 21%"}, {"frequency_cm-1": 147, "symmetry": "Bu (⊥ b)", "relative_intensity": 13, "raman_active": false, "kinetic_energy": "La 78%, N 16%"}, {"frequency_cm-1": 149, "symmetry": "Ag", "relative_intensity": null, "raman_active": true, "kinetic_energy": "La 82%"}, {"frequency_cm-1": 152, "symmetry": "Au (∥ b)", "relative_intensity": 3, "raman_active": false, "kinetic_energy": "La 85%"}, {"frequency_cm-1": 157, "symmetry": "Bg", "relative_intensity": null, "raman_active": true, "kinetic_energy": "La 67%, Ga 19%"}, {"frequency_cm-1": 163, "symmetry": "Ag", "relative_intensity": null, "raman_active": true, "kinetic_energy": "La 71%, N 18%"}, {"frequency_cm-1": 173, "symmetry": "Au (∥ b)", "relative_intensity": 46, "raman_active": false, "kinetic_energy": "La 38%, N 36%, Ga 25%"}, {"frequency_cm-1": 179, "symmetry": "Bu (⊥ b)", "relative_intensity": 41, "raman_active": false, "kinetic_energy": "La 49%, N 33%, Ga 18%"}, {"frequency_cm-1": 183, "symmetry": "Ag", "relative_intensity": null, "raman_active": true, "kinetic_energy": "La 61%, N 23%, Ga 15%"}, {"frequency_cm-1": 192, "symmetry": "Bg", "relative_intensity": null, "raman_active": true, "kinetic_energy": "Ga 55%, N 28%, La 17%"}, {"frequency_cm-1": 201, "symmetry": "Bg", "relative_intensity": null, "raman_active": true, "kinetic_energy": "N 60%, La 26%"}, {"frequency_cm-1": 209, "symmetry": "Ag", "relative_intensity": null, "raman_active": true, "kinetic_energy": "N 50%, Ga 42%"}, {"frequency_cm-1": 210, "symmetry": "Au (∥ b)", "relative_intensity": 0, "raman_active": false, "kinetic_energy": "N 49%, Ga 42%"}, {"frequency_cm-1": 211, "symmetry": "Bu (⊥ b)", "relative_intensity": 0, "raman_active": false, "kinetic_energy": "Ga 45%, N 41%"}, {"frequency_cm-1": 212, "symmetry": "Bu (⊥ b)", "relative_intensity": 7, "raman_active": false, "kinetic_energy": "Ga 40%, N 39%, La 21%"}, {"frequency_cm-1": 219, "symmetry": "Bg", "relative_intensity": null, "raman_active": true, "kinetic_energy": "Ga 73%, N 17%"}, {"frequency_cm-1": 238, "symmetry": "Ag", "relative_intensity": null, "raman_active": true, "kinetic_energy": "Ga 46%, N 42%"}, {"frequency_cm-1": 249, "symmetry": "Au (∥ b)", "relative_intensity": 3, "raman_active": false, "kinetic_energy": "Ga 59%, N 35%"}, {"frequency_cm-1": 258, "symmetry": "Au (∥ b)", "relative_intensity": 0, "raman_active": false, "kinetic_energy": "N 56%, Ga 29%"}, {"frequency_cm-1": 262, "symmetry": "Ag", "relative_intensity": null, "raman_active": true, "kinetic_energy": "Ga 71%, N 20%"}, {"frequency_cm-1": 266, "symmetry": "Bu (⊥ b)", "relative_intensity": 64, "raman_active": false, "kinetic_energy": "N 69%, Ga 27%"}, {"frequency_cm-1": 276, "symmetry": "Bg", "relative_intensity": null, "raman_active": true, "kinetic_energy": "N 91%"}, {"frequency_cm-1": 283, "symmetry": "Bu (⊥ b)", "relative_intensity": 39, "raman_active": false, "kinetic_energy": "N 88%"}, {"frequency_cm-1": 287, "symmetry": "Ag", "relative_intensity": null, "raman_active": true, "kinetic_energy": "N 69%, Ga 25%"}, {"frequency_cm-1": 287, "symmetry": "Au (∥ b)", "relative_intensity": 0, "raman_active": false, "kinetic_energy": "Ga 53%, N 42%"}, {"frequency_cm-1": 313, "symmetry": "Bg", "relative_intensity": null, "raman_active": true, "kinetic_energy": "N 87%"}, {"frequency_cm-1": 321, "symmetry": "Bu (⊥ b)", "relative_intensity": 100, "raman_active": false, "kinetic_energy": "N 80%, Ga 20%"}, {"frequency_cm-1": 321, "symmetry": "Au (∥ b)", "relative_intensity": 40, "raman_active": false, "kinetic_energy": "N 85%"}, {"frequency_cm-1": 333, "symmetry": "Au (∥ b)", "relative_intensity": 18, "raman_active": false, "kinetic_energy": "N 83%, Ga 17%"}, {"frequency_cm-1": 340, "symmetry": "Ag", "relative_intensity": null, "raman_active": true, "kinetic_energy": "N 86%"}, {"frequency_cm-1": 342, "symmetry": "Bg", "relative_intensity": null, "raman_active": true, "kinetic_energy": "N 97%"}, {"frequency_cm-1": 348, "symmetry": "Bu (⊥ b)", "relative_intensity": 6, "raman_active": false, "kinetic_energy": "N 85%"}, {"frequency_cm-1": 362, "symmetry": "Ag", "relative_intensity": null, "raman_active": true, "kinetic_energy": "N 84%"}, {"frequency_cm-1": 382, "symmetry": "Bg", "relative_intensity": null, "raman_active": true, "kinetic_energy": "N 94%"}, {"frequency_cm-1": 403, "symmetry": "Bu (⊥ b)", "relative_intensity": 0, "raman_active": false, "kinetic_energy": "N 97%"}, {"frequency_cm-1": 417, "symmetry": "Ag", "relative_intensity": null, "raman_active": true, "kinetic_energy": "N 90%"}, {"frequency_cm-1": 423, "symmetry": "Au (∥ b)", "relative_intensity": 70, "raman_active": false, "kinetic_energy": "N 88%"}, {"frequency_cm-1": 430, "symmetry": "Au (∥ b)", "relative_intensity": 14, "raman_active": false, "kinetic_energy": "N 91%", "motion": "stretches Ga–N"}, {"frequency_cm-1": 447, "symmetry": "Ag", "relative_intensity": null, "raman_active": true, "kinetic_energy": "N 88%"}, {"frequency_cm-1": 456, "symmetry": "Bg", "relative_intensity": null, "raman_active": true, "kinetic_energy": "N 94%"}, {"frequency_cm-1": 514, "symmetry": "Bg", "relative_intensity": null, "raman_active": true, "kinetic_energy": "N 95%", "motion": "stretches Ga–N"}, {"frequency_cm-1": 514, "symmetry": "Ag", "relative_intensity": null, "raman_active": true, "kinetic_energy": "N 97%", "motion": "stretches Ga–N"}, {"frequency_cm-1": 520, "symmetry": "Bu (⊥ b)", "relative_intensity": 26, "raman_active": false, "kinetic_energy": "N 95%", "motion": "stretches Ga–N"}, {"frequency_cm-1": 533, "symmetry": "Bu (⊥ b)", "relative_intensity": 27, "raman_active": false, "kinetic_energy": "N 96%", "motion": "stretches Ga–N"}, {"frequency_cm-1": 540, "symmetry": "Au (∥ b)", "relative_intensity": 12, "raman_active": false, "kinetic_energy": "N 99%", "motion": "stretches Ga–N"}, {"frequency_cm-1": 569, "symmetry": "Bg", "relative_intensity": null, "raman_active": true, "kinetic_energy": "N 94%", "motion": "stretches Ga–N"}, {"frequency_cm-1": 582, "symmetry": "Ag", "relative_intensity": null, "raman_active": true, "kinetic_energy": "N 97%", "motion": "stretches Ga–N"}, {"frequency_cm-1": 613, "symmetry": "Bg", "relative_intensity": null, "raman_active": true, "kinetic_energy": "N 94%", "motion": "stretches Ga–N"}, {"frequency_cm-1": 623, "symmetry": "Bu (⊥ b)", "relative_intensity": 16, "raman_active": false, "kinetic_energy": "N 96%", "motion": "stretches Ga–N"}, {"frequency_cm-1": 631, "symmetry": "Au (∥ b)", "relative_intensity": 2, "raman_active": false, "kinetic_energy": "N 93%", "motion": "stretches Ga–N"}, {"frequency_cm-1": 785, "symmetry": "Bu (⊥ b)", "relative_intensity": 14, "raman_active": false, "kinetic_energy": "N 97%", "motion": "stretches Ga–N"}, {"frequency_cm-1": 791, "symmetry": "Bg", "relative_intensity": null, "raman_active": true, "kinetic_energy": "N 96%", "motion": "stretches Ga–N"}]}, "structure": {"cell": {"a": 5.714, "b": 10.932, "c": 11.993, "beta": 93.48}, "sites": [["La", "8f", 0.2391, 0.1053, 0.4252], ["La", "8f", 0.2395, 0.2068, 0.8491], ["Ga", "8f", 0.2308, 0.4985, 0.3372], ["N", "4e", 0, 0.5982, 0.25], ["N", "4e", 0, 0.9926, 0.25], ["N", "8f", 0.1741, 0.3229, 0.3703], ["N", "8f", 0.2176, 0.1005, 0.0286]], "relaxed_in": "r²SCAN", "starting_structure": "a calculated one from the Materials Project"}, "ground_state": {"method": "r²SCAN", "program": "dft", "energy_above_hull_meV_per_atom": 0, "magnetic_order": "none"}, "notes_on_the_results": {"notes": ["The Born charges, as means over directions and each element's atoms, are 4.16 for La, 2.49 for Ga and −3.60 for N."]}, "run_times": {"this_property": ["r²SCAN DFPT Γ-point phonons, permittivity and Born charges with their ground state (24 atoms, 48 k-points, further k-points of its own for the field's response): 1.7 min on 16 vCPUs (AMD EPYC)."]}}